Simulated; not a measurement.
{"formula": "K4W2OCl10", "space_group": "I4/mmm", "property": "band gap", "method": {"name": "HSE06, without phonons or spin–orbit coupling", "program": "dft", "known_error": "In our one test on a magnet of a 4d or 5d metal HSE06's gap was about 2 eV wider than the measured one, and in 44 magnetic insulators of 3d metals it missed by 0.7 eV on average."}, "notes": ["Whether the gap is direct is judged in the zone of the magnetic cell, which is twice as large as the crystal's primitive cell and folds its bands.", "Spin–orbit coupling, which is left out, may change this gap.", "An atomic sphere holds only a third to three quarters of a 4d or 5d ion's spin.", "The remaining notes are on the crystal's structure and ground state.", "The magnetic orders were compared without spin–orbit coupling, which is strong on W, and can change which is lowest.", "r²SCAN+U+rVV10 can choose the wrong magnetic order, or give one to a crystal that really has none."], "caution": "The crystal's structure or ground state is in some doubt; see the notes after the results.", "structure": {"cell": {"a": 7.071, "c": 17.477}, "sites": [["K", "4c", 0, 0.5, 0], ["K", "4d", 0, 0.5, 0.25], ["W", "4e", 0, 0, 0.1072], ["O", "2a", 0, 0, 0], ["Cl", "4e", 0, 0, 0.2453], ["Cl", "16m", 0.2429, 0.2429, 0.1127]], "relaxed_in": "r²SCAN+U+rVV10 (U = 3 eV on W)", "starting_structure": "a measured one from the Crystallography Open Database"}, "values": {"band_gap_eV": 1.81, "gap_type": "direct", "least_direct_gap_eV": 1.81, "band_gap_with_spin_orbit_eV": null, "sizes_of_the_largest_moments_within_atomic_spheres_μB": {"W": 0.79, "O": 0.2}}, "ground_state": {"method": "r²SCAN+U+rVV10", "program": "dft", "energy_above_hull_meV_per_atom": 0, "band_gap_eV": 1.36, "band_gap_with_spin_orbit_eV": 1.18, "magnetic_order": "antiferromagnetic"}, "notes_on_the_results": {"notes": ["HSE06 with spin–orbit coupling isn't set up here for magnets. The change that the coupling makes in r²SCAN+U+rVV10 would leave a gap of 1.63 eV, but what it does to this partly filled shell there needn't hold in HSE06.", "The remaining notes are on the crystal's structure and ground state.", "The ground state's band edges weren't searched for again with spin–orbit coupling, so its gap with that may be too wide.", "The gap in r²SCAN+U+rVV10 may be too narrow, but a U on Mo or W can also open a gap in a crystal that is really a metal."]}, "run_times": {"this_property": ["HSE06 single point with band energies (34 atoms, 8 k-points, bands at 3 k-points, spin-polarised): 40 s on 32 vCPUs (AMD EPYC).", "PBEsol+U single point, 2 runs (34 atoms, 4 k-points, spin-polarised): 10 to 13 s each on 4 vCPUs (AMD EPYC).", "PBEsol+U search for the lowest filling of the orbitals (34 atoms, 4 k-points, spin-polarised, light settings): 5.6 min on 4 vCPUs (AMD EPYC).", "HSE06 single point (34 atoms, 8 k-points, spin-polarised): 3.4 min on 32 vCPUs (AMD EPYC).", "Together these used 2.6 vCPU-hours."]}}